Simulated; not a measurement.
{"formula": "HoAu3", "space_group": "Pmmn", "property": "relaxed structure and ground state", "method": {"name": "LAK", "program": "VASP 6.6.1", "in_general": "The crystal is relaxed with density functional theory in VASP, a plane-wave PAW code, using LAK, a meta-GGA functional, with spin. DFT starts from a learned potential's guess (PET-MAD or PET-OMat) where that lies near the starting structure, and from the starting structure too where the guess goes far. A few collinear magnetic orders are tried wherever a moment survives, and the relaxation keeps the starting symmetry unless such an order lowers it. All this is at 0 K, for perfectly ordered crystals, without zero-point energy, spin–orbit coupling, a Hubbard U or long-range dispersion forces. VASP gives the energies, forces and stresses, and our own optimiser moves the atoms and the cell, with the stress corrected for the finite cutoff.", "caveats": ["Holding 4f in the core can leave false steps in formation energy against La and Lu, which keep it in the valence. We haven't measured them in LAK. A frozen 4f shell overstates the lanthanides' contraction. In our r²SCAN tests against measured cells, insulators' volumes were typically 2% too large with Pr or Nd and 1 to 2% too small with Dy to Tm, against 0.5% too large with Y, La or Lu.", "Our PAW files hold the 4f electrons of Ho in the core, as those of a trivalent ion, so its 4f moments and levels are left out unless a method treats that shell by name."]}, "notes": ["Ho is calculated as trivalent, with its 4f electrons held in the core, so their moment and levels are left out.", "Holding 4f in the core can leave false steps in formation energy against La and Lu, which keep it in the valence. We haven't measured them in LAK. A frozen 4f shell overstates the lanthanides' contraction. In our r²SCAN tests against measured cells, insulators' volumes were typically 2% too large with Pr or Nd and 1 to 2% too small with Dy to Tm, against 0.5% too large with Y, La or Lu."], "structure": {"origin_choice": 2, "cell": {"a": 5.071, "b": 6.452, "c": 5.181}, "sites": [["Ho", "2a", 0.25, 0.25, 0.1595], ["Au", "2b", 0.25, 0.75, 0.1615], ["Au", "4e", 0.25, -0.0058, 0.666]], "relaxed_in": "LAK", "starting_structure": "a measured one from the Crystallography Open Database", "before_relaxation": {"space_group": "Pmmn", "origin_choice": 2, "cell": {"a": 4.966, "b": 6.06, "c": 5.086}, "sites": [["Ho", "2a", 0.25, 0.25, 0.155], ["Au", "2b", 0.25, 0.75, 0.155], ["Au", "4e", 0.25, 0, 0.655]]}}, "values": {"volume_Å3_per_atom": 21.19, "density_g_per_cm3": 14.81, "formation_energy_eV_per_atom": -0.718, "band_gap_eV": 0.0, "magnetic_order_without_4f_moments": "none"}, "measured": ["Measured at an unlisted temperature: a = 4.966 Å, b = 6.060 Å and c = 5.086 Å (McMasters et al., Journal of the Less Common Metals, 1971; COD 1510499). The relaxed volume is 10.8% larger. In the measured cell, the relaxed fractional coordinates put every atom within 0.07 Å of its measured place."], "notes_on_the_results": {"notes": ["Relaxed HoAu₃: space group Pmmn, 8 atoms in the primitive cell, 21.19 Å³ per atom, 14.81 g/cm³", "Neighbours: Ho has 12 Au at 3.03 to 3.23 Å [anticuboctahedron]. Au1 has 8 Au (2 at 3.01, 2 at 3.05 and 4 at 3.15 Å) and 4 Ho (2 at 3.03 and 2 at 3.23 Å) [anticuboctahedron]. Au2 has 8 Au at 3.01 to 3.30 Å and 4 Ho (1 at 3.04, 1 at 3.10 and 2 at 3.12 Å) [anticuboctahedron].", "Formation energy: −0.718 eV per atom, from hcp Ho (space group P6_3/mmc, with weak ferromagnetic 5d moments in LAK) and fcc Au (space group Fm-3m).", "Magnetism: no moments. No lower state came from starting with parallel spins. Ho's 4f moment is left out, since its 4f electrons are held in the core.", "Band gap (LAK): none, so it is a metal. The density of states at the Fermi level, averaged over about 0.1 eV, is 0.35 per eV per atom."]}, "run_times": {"this_calculation": ["VASP, LAK single point, 3 runs (8 atoms, light settings): from 2.1 min (36 k-points, spin-polarised) to 6.8 min (150 k-points, spin-polarised) on 4 vCPUs (AMD EPYC), summing to 12 min.", "VASP, LAK single point (8 atoms, 256 k-points): 3.1 min on 16 vCPUs (AMD EPYC).", "The learned potential PET-OMat, finite-difference Hessian to precondition DFT's relaxation, 2 runs (8 atoms): 10 s each on 4 vCPUs.", "VASP, LAK relaxation, 2 runs (8 atoms): 4.8 min (256 k-points, 4 steps) and 6.3 min (120 k-points, 5 steps) on 16 vCPUs (AMD EPYC).", "VASP, LAK single point with band energies (8 atoms, 240 k-points, bands at 150 k-points): 4.5 min on 16 vCPUs (AMD EPYC).", "Together these used 5.8 vCPU-hours."]}}